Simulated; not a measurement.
{"formula": "Ca2NiAg", "space_group": "Amm2", "property": "Bader charges", "method": {"name": "r²SCAN, with Bader's analysis of the density", "program": "our DFT code", "known_error": "In our tests on over 100 crystals, our DFT code's and VASP's mean charges of an element differed by 0.01 e in the median, and by about 0.3 e at most, in perchlorates, where our DFT code's match a calculation with all the electrons."}, "notes": ["A Bader charge is not an oxidation state: in a salt it's usually smaller, and in an alloy it also counts how the atoms share the space.", "Our own script averages the atoms' charges, and gives any maximum of the density on a bond between two like atoms of a non-metal or metalloid to those atoms.", "Electrons between the atoms, as in an electride, count as an atom's unless the density has a maximum there."], "values": {"mean_charges_e": {"Ca": 1.32, "Ni": -1.29, "Ag": -1.34}, "mean_basin_volumes_Å3": {"Ca": 15.8, "Ni": 30.8, "Ag": 33.9}}, "structure": {"cell": {"a": 4.299, "b": 4.131, "c": 10.849}, "sites": [["Ca", "2a", 0, 0, 0], ["Ca", "2b", 0.5, 0, 0.2851], ["Ni", "2a", 0, 0, 0.7094], ["Ag", "2b", 0.5, 0, 0.579]], "relaxed_in": "r²SCAN", "starting_structure": "a calculated one from the Alexandria database"}, "ground_state": {"method": "r²SCAN", "program": "our DFT code", "energy_above_hull_meV_per_atom": 89, "magnetic_order": "none"}, "run_times": {"this_property": ["Our DFT code, r²SCAN single point with Bader charges (4 atoms, 2,160 k-points): 47 s on 4 vCPUs (AMD EPYC)."]}}